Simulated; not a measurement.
{"formula": "TlSe", "space_group": "I4/mcm", "property": "sound speeds, the Debye temperature, and rough estimates of the thermal conductivity", "method": {"name": "Christoffel's equation for sound, starting from the crystal as relaxed in rVV10", "program": "VASP 6.6.1", "run_in": "rVV10", "by_quantity": ["Debye temperature, longitudinal speed of sound, transverse speed of sound: rVV10, from the elastic constants"], "in_general": "The elastic constants, from strained cells in the ground state's own method, give the speeds and the Debye temperature. Cahill's model gives the conductivity of a glass, and Slack's formula a rough one for the crystal, with no scattering calculated and the anharmonicity guessed from Poisson's ratio. In our test on 51 measured crystals, with r²SCAN's elastic constants, Slack's was typically off by a factor of 2.6, either way. The ground state's own program gives the stresses. Our own scripts fit the elastic constants to them, and apply the published formulas."}, "values": {"longitudinal_sound_speed_of_a_polycrystal_in_km/s": 2.36, "shear_sound_speed_of_a_polycrystal_in_km/s": 1.24, "Debye_mean_of_the_sound_speeds_in_km/s": 1.38, "highest_sound_speed_in_any_direction_in_km/s": 2.81, "lowest_sound_speed_in_any_direction_in_km/s": 1.15, "acoustic_impedance_of_a_polycrystal_in_MRayl": 18.6, "Debye_temperature_from_the_elastic_constants_in_K": 132, "least_lattice_thermal_conductivity_at_300_K_by_Cahill's_model_in_W/(m_K)": 0.28, "lattice_thermal_conductivity_at_300_K_by_Slack's_formula_in_W/(m_K)": 0.8}, "structure": {"cell": {"a": 8.162, "c": 7.179}, "sites": [["Tl", "4a", 0, 0, 0.25], ["Tl", "4b", 0, 0.5, 0.25], ["Se", "8h", 0.1829, 0.6829, 0]], "relaxed_in": "rVV10", "starting_structure": "a measured one from the Crystallography Open Database"}, "notes_on_the_results": {"notes": ["Sound, from the elastic constants by VASP's rVV10: in a polycrystal 2.36 km/s lengthwise and 1.24 in shear, from a bulk modulus of 27.6 GPa, a shear modulus of 12.1 GPa and a density of 7.87 g/cm³. Its acoustic impedance is 18.6 MRayl.", "The three waves' speeds in km/s are 2.28, 1.20 and 1.15 along a; 2.81, 1.15 and 1.15 along c. Over all directions they range from 1.15 to 2.81.", "Debye temperature: 132 K, from a mean speed of 1.38 km/s, which is over the single crystal's directions and weights the slowest waves most.", "Cahill's model gives 0.28 W/(m K) at 300 K for the conductivity that its lattice would have as a glass, which is roughly the least that it could have.", "Slack's formula gives 0.79 W/(m K) at 300 K, for 8 atoms in the primitive cell and a Grüneisen parameter of 1.83, which is only guessed from Poisson's ratio, 0.31. No scattering of phonons was calculated."]}, "run_times": {"this_calculation": ["The learned potential PET-OMat, finite-difference Hessian to precondition DFT's relaxation, 4 runs (8 atoms): 10 to 11 s each on 4 vCPUs (AMD EPYC), summing to 41 s.", "VASP, rVV10 relaxation in a fixed cell for the elastic constants, 4 runs (8 atoms, 10×10×10 k-mesh): from 9.9 min (3 steps) to 31 min (5 steps) on 16 vCPUs, summing to 71 min.", "Together these used 19 vCPU-hours."]}}